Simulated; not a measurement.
{"formula": "MgGe(PO4)2", "space_group": "C2/m", "property": "large polarons", "method": {"name": "r²SCAN, by Fröhlich's model and Feynman's solution of it, from the band masses, the Born charges and the vibrations at Γ", "program": "dft", "known_error": "In our tests on six simple semiconductors and halides, the electrons' coupling lay within 20% of the value that follows from measurements in five (listed by Devreese, arXiv:cond-mat/0004497) and was half of it in CuCl (whose measured phonon we took from memory), and holes, edges of d or f bands and compounds of Pb, Bi or Po weren't tested."}, "notes": ["Masses are in electron masses, at the polar phonons' energy from each band edge, and α is the Fröhlich coupling. The model leaves out short-range forces, which can trap a carrier whatever its α.", "Here k is in the reciprocal vectors of the cell that is given.", "The remaining notes are on the crystal's structure and ground state.", "The gap in r²SCAN is typically 20 to 30% too narrow, by our tests."], "values": {"electron_frohlich_coupling": 2.37, "electron_polaron_binding_meV": 189, "electron_polaron_mass_m_e": 0.96, "hole_frohlich_coupling": null, "hole_polaron_binding_meV": null, "hole_polaron_mass_m_e": null, "mean_longitudinal_polar_phonon_meV": 77}, "structure": {"cell": {"a": 7.677, "b": 5.141, "c": 6.363, "beta": 91.11}, "sites": [["Mg", "2a", 0, 0, 0], ["Ge", "2c", 0, 0, 0.5], ["P", "4i", 0.3489, 0, 0.2656], ["O", "4i", 0.2349, 0, 0.4608], ["O", "4i", 0.2527, 0, 0.0609], ["O", "8j", 0.0312, 0.2522, 0.7204]], "relaxed_in": "r²SCAN", "starting_structure": "a calculated one, made by putting other elements into a structure from the Materials Project or the Crystallography Open Database and relaxing it with the learned potential PET-OMat"}, "ground_state": {"method": "r²SCAN", "program": "dft", "energy_above_hull_meV_per_atom": 29, "magnetic_order": "none"}, "notes_on_the_results": {"notes": ["ε∞ is 2.91 and ε₀ is 8.46, and 1/ε∞ − 1/ε₀, as a mean over directions, is 0.223. The longitudinal polar modes that screen most lie between 38 and 153 meV. One mean stands for them only roughly.", "Electrons, at Γ: the conductivity mass is 0.59, and α uses ⟨√m⟩² = 0.60. Summed over the polar modes, α is 2.37, and with a mean phonon of 77 meV the length √(ħ/2mω) is 9.1 Å. The polaron is bound by 189 meV, and its mass is 0.96.", "Holes, at the zone-boundary point k = (1, 0, 0): the conductivity mass is 2.0, and α uses ⟨√m⟩² = 2.4. Summed over the polar modes, α is 4.64, and with a mean phonon of 78 meV the length √(ħ/2mω) is 4.5 Å. The polaron is bound by 387 meV, and its mass is 12. With the band's anisotropy, the coupling is taken to add to the polaron's mass as α = 5.87 would in a round band. By direction and band, the masses run from about 1.0 to 10 or more, so one mass stands for them only roughly. The polaron's mass is unsure, since at so strong a coupling it rises steeply with any error in α, and the carrier may trap itself. None of these numbers for the holes counts as a value, since in r²SCAN another valley at the zone-boundary point k = (0, 0, 0.5), or a flat stretch of the band, lies within 0.05 eV of their edge, and the model leaves that out."]}, "run_times": {"this_property": ["r²SCAN DFPT Γ-point phonons, permittivity and Born charges with their ground state (12 atoms, 75 k-points, further k-points of its own for the field's response): 24 s on 16 vCPUs (Intel Xeon).", "r²SCAN single point with band energies, 5 runs (12 atoms, 75 k-points): from 8 s (bands at 15 k-points) to 12 s (bands at 105 k-points) on 4 vCPUs (Intel Xeon), summing to 50 s.", "Together these used 9.7 vCPU-minutes."]}}